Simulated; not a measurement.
{"formula": "La4SnAsS2", "space_group": "P2/m", "property": "orbital make-up of the electronic states", "method": {"name": "r²SCAN+rVV10, with Löwdin's projections of the states", "program": "our DFT code", "known_error": "In our tests on 61 crystals, our DFT code and VASP agreed within 0.05 eV on a centre and 1 point on a share nine times in ten, but another choice of orbitals often changes a share by 10 to 60% of itself, and typically moves a centre by 0.1 eV, or by 0.3 for an early metal's d and 0.7 for a metal's p."}, "notes": ["Our DFT code projects the states on free atoms' orbitals, made orthogonal by Löwdin's method, and our own script averages over energy, so counts and shares are approximate.", "A shell's centre is the mean energy of the middle 80% of its filled states, over all its element's atoms, and its marks are the means around their 10% and 90% points. Its count includes its share of the bonds, so a formally empty shell has one too.", "Energies are from the Fermi level, and states are counted down to −12 eV, or −17 for La 5d, Sn 5s, Sn 5p, As 4s, As 4p and S 3p. A shell may have gaps between its marks, so its centre is a mean and needn't be a level. Weight in a distant band can pull a mark far out, and the centre too.", "Densities of states are of both spins, and are converged to about 5%, except beside narrow peaks and in dips. Those at the Fermi level are averaged over about 0.1 eV, so beside a steep edge they take in its tail.", "The rest of the states lies in shells that aren't named, such as most elements' outer s, or in no orbital, as between the atoms. Most metals' empty p shells aren't projected on, so their neighbours' counts and shares take in part of that weight.", "The d shell of La is wide enough to take in part of the neighbours' states, so its weight in the filled states and at the Fermi level can be too high.", "The f shell of La is empty in the free atom, so its count is mixed in from other states, and its weight in the filled states and at the Fermi level depends much on the projection.", "These states are calculated without spin–orbit coupling, which would split Sn 5p."], "values": {"filled_shells": {"La 5d": {"electrons_per_atom": 2.0, "centre_eV": null, "lower_mark_eV": null, "upper_mark_eV": -0.6}, "La 4f": {"electrons_per_atom": 0.2, "centre_eV": -2.03, "lower_mark_eV": -4.6, "upper_mark_eV": -0.3}, "Sn 5s": {"electrons_per_atom": 1.3, "centre_eV": -6.79, "lower_mark_eV": -7.0, "upper_mark_eV": -5.7}, "Sn 5p": {"electrons_per_atom": 2.9, "centre_eV": -1.2, "lower_mark_eV": -2.1, "upper_mark_eV": -0.7}, "As 4s": {"electrons_per_atom": 1.5, "centre_eV": -10.33, "lower_mark_eV": -10.4, "upper_mark_eV": -10.3}, "As 4p": {"electrons_per_atom": 3.8, "centre_eV": -2.37, "lower_mark_eV": -2.9, "upper_mark_eV": -1.8}, "S 3p": {"electrons_per_atom": 4.6, "centre_eV": -4.27, "lower_mark_eV": -4.7, "upper_mark_eV": -3.5}}, "states_at_the_fermi_level_per_eV_per_atom": 0.34, "mean_states_per_eV_per_atom_in_ranges_from_the_fermi_level": {"−1.5 to 0 eV": 0.55, "−0.3 to 0 eV": 0.3, "0 to 0.3 eV": 0.43, "0 to 1.5 eV": 0.68}, "shares_at_the_fermi_level_percent": {"La 5d": 67, "La 4f": 12, "Sn 5p": 10, "S 3p": 4, "As 4p": 2, "the rest": 5}, "states_at_the_fermi_level_per_eV_per_atom_of_its_element": {"La 5d": 0.46, "La 4f": 0.083, "Sn 5s": 0.001, "Sn 5p": 0.28, "As 4s": 0.001, "As 4p": 0.068, "S 3p": 0.052}}, "structure": {"cell": {"a": 7.461, "b": 4.356, "c": 7.559, "beta": 109.79}, "sites": [["La", "2m", 0.2547, 0, 0.7456], ["La", "2n", 0.2612, 0.5, 0.2602], ["Sn", "1a", 0, 0, 0], ["As", "1f", 0, 0.5, 0.5], ["S", "1e", 0.5, 0.5, 0], ["S", "1g", 0.5, 0, 0.5]], "relaxed_in": "r²SCAN+rVV10", "starting_structure": "a calculated one from the Alexandria database"}, "ground_state": {"method": "r²SCAN+rVV10", "program": "our DFT code", "energy_above_hull_meV_per_atom": 55, "magnetic_order": "none"}, "notes_on_the_results": {"notes": ["Part of La 5d lies far down, among the s bands, which pull its lower mark down to −7.9 eV, and can pull its centre too, which comes out at −2.71 eV, so neither is given as a value.", "Within 1.5 eV of the Fermi level the density of states, per eV and atom and averaged over about 0.1 eV, is highest (1.34) at the upper end of that range. Within 1.5 eV of the Fermi level it is lowest (0.15) at −0.35 eV."]}, "run_times": {"this_property": ["Our DFT code, r²SCAN+rVV10 single point with density of states (8 atoms, 200 k-points, 1,350-point k-mesh for the density of states): 32 s on 16 vCPUs (AMD EPYC)."]}}